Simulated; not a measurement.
{"material": "amorphous In₅₃Al₂₅Sn₂₂ oxide", "family": "amorphous oxide semiconductors", "design": {"base": "In", "second": "Sn", "second_percent": 22, "third": "Al", "third_percent": 25, "fourth": null, "fourth_percent": 0}, "nominal_atomic_percent": {"Al": 9.58, "In": 20.31, "O": 61.69, "Sn": 8.43}, "method": "One cell of this glass, which learned potentials quenched from the melt and DFT then relaxed. One cell's values scatter about the glass's. Springs kept the hot anions from pairing. So fast a quench leaves more disorder than a real glass has, and the composition may really crystallise or unmix. VASP then calculated the cells in r²SCAN+rVV10 at one k-point, without spin. A cell counts as relaxed if no force is over 0.15 eV/Å. A learned potential proposes how the ions follow a strain or a field, and directions in which it slides are pinned. That can leave one cell's modulus a fifth too high. The moduli are Voigt's averages, an upper bound. Neighbours are counted within 1.32 times the cation's usual distance to its three nearest anions, and their means are over the cations. The mean bond length averages each kind of bond's median. The formation energy is from the elements' crystals and molecules, whose runs had their own cutoff and k-meshes, with no correction. The electrons' responses are plain r²SCAN's. The spectrum is of independent electrons on a finer mesh, with the empty bands raised by HSE06's shift. Tauc's line is fitted where α is 30,000 to 200,000 per cm, and no gap is given where it ends well below the cells' lowest transitions. The index is at 633 nm, from ε∞ in a finite field, with that spectrum's dispersion.", "check_against_measurements": {"summary": "Against measurements on dense films and bulk glasses of oxides and oxynitrides, this method's mean error, and its root-mean-square error in a change, were: density 1% low and 5% (45 cases); Young's modulus 18% low and 21% (29 cases); index 1% high and 3% (34 cases); dielectric constant κ 3% low and 37% (76 cases); Tauc gap 13% low and 23% (31 cases, and 1 with no value). Over amorphous materials of all sorts, they were 1% high and 2% for 50 bond lengths, and 1% high and 13% for 53 coordination numbers. No formation energy or thermal conductivity was compared.", "properties": {"density": {"bar": "met", "least_change_taken_as_resolved": "12%"}, "Young's modulus": {"bar": "missed, with an error in a change of 21% (23% among films), against a bar of 11% and 64% for predicting no change", "least_change_taken_as_resolved": "26%"}, "refractive index": {"bar": "missed, with an error in a change of 4.1% among films, against a bar of 3.5% and 19% for predicting no change", "least_change_taken_as_resolved": "7%"}, "dielectric constant κ": {"bar": "missed, with an error in a change of 37% (45% among films), against a bar of 15% and 90% for predicting no change", "least_change_taken_as_resolved": "57%"}, "mean bond length": {"bar": "missed, with an error in a change of 2.7% among films, against a bar of 2% and 22% for predicting no change", "least_change_taken_as_resolved": "4%"}, "mean coordination number": {"bar": "missed, with an error in a change of 13% (15% among films), against a bar of 10% and 69% for predicting no change", "least_change_taken_as_resolved": "17%"}}}, "atoms_in_the_cell": {"Al": 10, "In": 20, "O": 63, "Sn": 9}, "density_g_per_cm3": 6.106, "youngs_modulus_gpa": 115.588, "mean_coordination": 5.436, "mean_bond_length_angstrom": 2.065, "formation_energy_ev_per_atom": -2.104, "bulk_modulus_gpa": 116.94, "shear_modulus_gpa": 43.283, "failures": [], "structure_from_the_learned_potential": {"cubic_cell_side_angstrom": 10.81, "positions_angstrom": {"Al": [[6.15, 5.6, 3.688], [4.2, 4.682, 1.006], [1.312, 10.795, 4.005], [3.425, 10.632, 8.838], [4.39, 1.776, 0.296], [7.29, 7.999, 7.639], [6.764, 3.395, 2.36], [1.707, 8.035, 5.467], [7.149, 7.26, 1.166], [2.406, 2.546, 2.603]], "In": [[1.233, 6.488, 0.424], [9.277, 2.536, 8.102], [1.451, 4.592, 4.513], [6.843, 8.364, 4.321], [9.862, 8.749, 2.824], [6.964, 0.029, 7.732], [4.603, 6.587, 6.096], [10.169, 1.914, 1.989], [7.29, 5.096, 7.345], [4.336, 3.615, 8.46], [1.243, 10.03, 0.819], [9.815, 6.876, 5.689], [9.499, 10.708, 5.464], [4.126, 9.859, 6.145], [9.335, 5.505, 2.723], [0.434, 9.997, 8.389], [4.763, 2.574, 5.2], [4.068, 10.313, 3.165], [7.261, 0.59, 2.882], [8.222, 3.0, 5.041]], "O": [[6.597, 6.298, 5.355], [4.706, 8.373, 4.425], [3.527, 8.668, 1.812], [0.791, 3.161, 2.92], [10.234, 2.972, 10.09], [2.022, 6.724, 4.244], [6.471, 10.737, 10.58], [10.297, 5.183, 4.514], [8.213, 1.077, 9.175], [0.43, 1.557, 8.202], [5.791, 7.58, 0.104], [4.649, 5.1, 10.153], [8.777, 7.255, 3.781], [2.193, 3.954, 9.229], [3.418, 3.052, 1.164], [1.105, 1.411, 0.849], [8.249, 3.326, 1.214], [2.34, 10.751, 7.294], [5.808, 3.753, 6.788], [5.502, 2.508, 9.87], [2.514, 0.885, 3.119], [3.017, 5.869, 1.574], [3.919, 0.211, 0.945], [3.218, 1.517, 9.608], [9.65, 9.747, 7.245], [8.28, 9.883, 3.986], [6.302, 7.056, 2.694], [8.267, 8.646, 1.232], [10.307, 9.958, 10.286], [8.953, 3.987, 6.648], [3.6, 5.542, 7.638], [8.234, 5.964, 0.842], [0.638, 8.126, 1.531], [9.024, 1.635, 3.732], [8.2, 1.299, 6.479], [3.09, 3.291, 4.1], [0.013, 8.675, 4.931], [2.382, 9.535, 4.568], [0.131, 10.565, 2.701], [7.639, 4.54, 3.541], [10.699, 5.094, 1.22], [5.912, 6.86, 7.999], [4.285, 9.034, 9.478], [3.56, 2.423, 6.88], [1.977, 10.008, 9.719], [0.868, 6.87, 6.708], [1.205, 3.916, 6.558], [4.866, 0.476, 4.848], [8.561, 0.757, 1.104], [0.586, 0.983, 5.281], [5.98, 9.838, 2.413], [4.432, 5.629, 4.211], [10.756, 5.821, 9.41], [6.466, 2.421, 3.932], [5.567, 4.632, 2.108], [3.193, 8.068, 6.62], [2.352, 6.879, 9.527], [8.517, 6.813, 7.288], [4.921, 0.106, 7.812], [7.948, 4.011, 9.237], [6.712, 9.106, 6.378], [6.01, 1.982, 1.476], [7.598, 9.098, 8.923]], "Sn": [[8.381, 9.978, 10.54], [5.092, 9.454, 0.508], [1.537, 5.537, 8.073], [3.623, 7.119, 3.082], [4.382, 6.957, 9.371], [7.295, 2.067, 10.662], [9.374, 4.778, 10.488], [1.348, 2.325, 9.936], [1.711, 1.89, 6.669]]}}, "structure_relaxed_by_dft": {"cubic_cell_side_angstrom": 10.808, "positions_angstrom": {"Al": [[6.154, 5.599, 3.687], [4.194, 4.682, 1.006], [1.304, 10.778, 4.011], [3.428, 10.624, 8.84], [4.395, 1.775, 0.286], [7.295, 7.996, 7.646], [6.758, 3.4, 2.351], [1.706, 8.035, 5.479], [7.146, 7.254, 1.164], [2.395, 2.537, 2.583]], "In": [[1.239, 6.494, 0.427], [9.283, 2.529, 8.094], [1.458, 4.584, 4.517], [6.845, 8.367, 4.315], [9.859, 8.75, 2.822], [6.968, 0.032, 7.727], [4.607, 6.581, 6.102], [10.167, 1.908, 1.993], [7.294, 5.089, 7.355], [4.342, 3.615, 8.457], [1.244, 10.038, 0.816], [9.806, 6.872, 5.688], [9.482, 10.725, 5.46], [4.127, 9.856, 6.151], [9.342, 5.49, 2.727], [0.43, 10.004, 8.377], [4.762, 2.585, 5.191], [4.065, 10.32, 3.166], [7.264, 0.589, 2.872], [8.209, 3.01, 5.042]], "O": [[6.607, 6.294, 5.352], [4.707, 8.368, 4.44], [3.526, 8.665, 1.816], [0.785, 3.173, 2.902], [10.229, 2.966, 10.098], [2.03, 6.726, 4.253], [6.472, 10.735, 10.596], [10.305, 5.18, 4.518], [8.217, 1.074, 9.175], [0.434, 1.556, 8.201], [5.773, 7.564, 0.116], [4.648, 5.099, 10.154], [8.775, 7.249, 3.771], [2.189, 3.956, 9.242], [3.415, 3.052, 1.155], [1.12, 1.419, 0.86], [8.248, 3.329, 1.221], [2.346, 10.754, 7.288], [5.823, 3.746, 6.771], [5.506, 2.498, 9.846], [2.499, 0.878, 3.118], [3.019, 5.876, 1.572], [3.922, 0.213, 0.947], [3.22, 1.514, 9.604], [9.628, 9.771, 7.246], [8.279, 9.884, 3.98], [6.298, 7.057, 2.694], [8.264, 8.641, 1.225], [10.303, 9.973, 10.281], [8.962, 3.995, 6.65], [3.597, 5.525, 7.627], [8.225, 5.956, 0.828], [0.631, 8.135, 1.521], [9.034, 1.639, 3.748], [8.184, 1.32, 6.477], [3.089, 3.283, 4.08], [0.016, 8.685, 4.937], [2.387, 9.531, 4.574], [0.123, 10.566, 2.702], [7.635, 4.54, 3.537], [10.701, 5.108, 1.213], [5.914, 6.854, 8.006], [4.271, 9.031, 9.49], [3.565, 2.439, 6.874], [1.968, 10.012, 9.713], [0.863, 6.867, 6.709], [1.203, 3.911, 6.565], [4.852, 0.488, 4.852], [8.559, 0.762, 1.107], [0.585, 0.979, 5.281], [5.98, 9.832, 2.425], [4.435, 5.616, 4.213], [10.75, 5.798, 9.393], [6.462, 2.42, 3.915], [5.561, 4.641, 2.106], [3.189, 8.06, 6.632], [2.357, 6.866, 9.529], [8.524, 6.806, 7.303], [4.927, 0.09, 7.818], [7.944, 4.001, 9.239], [6.73, 9.099, 6.374], [5.999, 1.998, 1.455], [7.584, 9.092, 8.935]], "Sn": [[8.381, 9.984, 10.538], [5.096, 9.449, 0.514], [1.536, 5.528, 8.07], [3.627, 7.117, 3.089], [4.382, 6.96, 9.374], [7.299, 2.08, 10.651], [9.376, 4.773, 10.487], [1.348, 2.32, 9.935], [1.718, 1.888, 6.663]]}}, "run_times": ["melt and quench on the learned potential PET-MAD-S 1.6 (with VASP's single points, to correct its pressure), 6 runs (99 to 102 atoms): 2,355 to 4,379 s each on 16 vCPUs (AMD EPYC, Intel Xeon).", "r²SCAN+rVV10 relaxation in VASP, 6 runs (99 to 102 atoms): 580 to 1,999 s each on 16 vCPUs (AMD EPYC, Intel Xeon).", "r²SCAN response to a field in VASP, 4 runs (99 to 102 atoms): 1,764 to 3,720 s each on 16 vCPUs (AMD EPYC).", "r²SCAN+rVV10 force constants in VASP, 4 runs (99 to 102 atoms): 751 to 2,643 s each on 16 vCPUs (AMD EPYC, Intel Xeon).", "r²SCAN+rVV10 elastic constants in VASP, 6 runs (99 to 102 atoms): 1,102 to 2,327 s each on 16 vCPUs (AMD EPYC, Intel Xeon).", "HSE06 levels in VASP, 4 runs (99 to 102 atoms): 320 to 398 s each on 16 vCPUs (AMD EPYC).", "r²SCAN optical spectrum in VASP, 4 runs (99 to 102 atoms): 1,649 to 3,348 s each on 16 vCPUs (AMD EPYC)."]}